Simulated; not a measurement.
{"material": "amorphous SiO₂/largely crystalline HfO₂ with an oxide layer of 50% Ac and 50% Ge", "family": "dipole layers between amorphous silica and largely crystalline hafnia", "design": {"dopant": "Ge", "codopant": "Ac", "share": 50}, "added_cations_1e14_per_cm2": {"Ac": 3.63, "Ge": 3.63}, "method": "Learned potentials made this structure. NEP89 quenched the two films, and PET-MAD relaxed them, and then, with every mass set to 25 u, melted the middle of the stack at 5000 K, held it at 3200 K for 4.5 ps, cooled it to 1400 K in 9 ps and then to 100 K, and relaxed it. r²SCAN at 500 eV (PAW, Γ point, dipole correction) then relaxed it for up to 12 steps, towards 0.12 eV/Å. Atoms tagged 0 stayed where the potentials put them, and those tagged 2 moved as one body. The undoped stacks' and crystalline oxides' values were calculated beforehand in the DFT code, with the same PAW files. A threshold shift is the vacuum step of a blank, which is the same stack with a layer of HfO₂, less this stack's.", "check_against_measurements": "This method missed its check: for six elements, differences between mean shifts were 0.32 V off, where 0.25 was allowed and predicting no change gives 0.44. That supports a large change's direction, and not its size. The other quantities are unchecked. No measured shift was compared for Ac. No measured shift was compared for Ge.", "limits": "There is no silicon channel, gate metal or fixed charge, and the layer was put at the interface by hand. The potentials have no explicit long-range electrostatics. PET-MAD's energies favour large dipoles more than r²SCAN's do, so it probably exaggerates differences between layers. The slab's free faces can set its gap. The melt's height is fixed by an assumed volume for each oxide, which the added thickness mostly repeats.", "note": "This is one small glass. Its step scatters from glass to glass by 0.6 to 1.2 V, depending on the layer, so only the mean of many is a prediction. A state's shares are as the DFT code divides it among the atoms, and another division would give other shares.", "zero_of_the_shifts": "The blank only adds HfO₂ to HfO₂, which should shift nothing, yet its vacuum step lies 0.26 ± 0.05 V from that of the stack with no layer, for an unknown cause. So the zero of these shifts is unsure by about that much, and those from the blank were mostly more negative than the measured ones.", "threshold_shift_of_all_cells_V": {"mean": -0.442, "standard_error": 0.082, "cells": 124, "mean_from_the_stack_with_no_layer": -0.177}, "r2SCAN": {"vacuum_step_hafnia_less_silica_eV": -1.296, "slab_gap_eV": 3.699, "highest_filled_state_shares": {"Si": 0.04, "O": 0.94, "Hf": 0.0, "Ge": 0.0, "Ac": 0.02}, "lowest_empty_state_shares": {"Si": 0.0, "O": 0.45, "Hf": 0.55, "Ge": 0.0, "Ac": 0.0}, "threshold_shift_V": -0.077, "largest_force_left_eV_per_angstrom": 0.107, "dopants": {"Ac": {"effective_coordination_number": 5.19, "oxygen_bond_angstrom": 2.507, "share_of_its_oxygens_on_Si": 0.62, "share_of_its_oxygens_on_Hf": 0.43}, "Ge": {"effective_coordination_number": 4.16, "oxygen_bond_angstrom": 1.774, "share_of_its_oxygens_on_Si": 0.53, "share_of_its_oxygens_on_Hf": 0.35}}, "Si_O_Si_bridges": 39, "oxygens_on_one_Si": 19, "O_O_bonds": 0}, "structure_from_the_learned_potentials": {"cell_angstrom": [10.5, 10.5, 29.0], "elements": "Si Si Si O Si O Si O O O O Si Si Si Si O O Si O Si Si O O Si O Si O O Si O O Si O Si O Si Si O Si Si Si O O O O O O O O Si O O O O Si O O O O O O O O O O O O O O O O O O Hf Hf O O O O O O O O O Hf O O O O O O O O Hf O O O Hf O Hf O O Hf O Hf Hf Hf O O O Hf O O Hf Hf O O Hf O O Hf Hf O O O Hf Hf O O Hf Hf O Hf O O O O Hf Hf O O Hf O O O O O Ge Ge O O O Ge Ac Ac O O O O O Ac O O Ac Ge O", "tags": "1011110001110111010111011010011010000100011100000101010010010000010101112111121121112221222121112212112211222222221122221121211112112121121212211111111111111111111111", "positions_angstrom": [[3.23, 7.301, 11.059], [4.583, 10.281, 5.973], [3.87, 3.325, 12.418], [0.758, 0.191, 11.132], [8.667, 8.908, 12.808], [7.286, 3.536, 9.918], [7.96, 3.932, 8.359], [3.571, 0.845, 5.216], [2.392, 4.998, 7.478], [7.484, 1.685, 13.979], [5.938, 7.095, 9.435], [4.334, 7.004, 16.33], [2.43, 1.911, 5.732], [3.764, 0.94, 14.334], [5.916, 2.545, 10.064], [2.793, 0.515, 9.518], [4.439, 0.126, 7.576], [1.604, 5.18, 12.414], [9.932, 1.533, 7.232], [9.019, 1.186, 13.756], [9.666, 0.533, 11.036], [4.642, 7.331, 11.798], [4.771, 2.489, 8.754], [1.786, 9.901, 10.147], [5.091, 3.243, 11.361], [3.667, 1.329, 8.378], [3.087, 6.57, 9.625], [2.744, 3.464, 5.304], [8.448, 7.494, 6.53], [7.152, 8.396, 12.772], [3.375, 8.351, 16.578], [3.612, 7.319, 6.26], [0.129, 5.099, 11.782], [7.721, 10.218, 5.792], [0.664, 5.128, 5.612], [2.115, 6.365, 8.309], [6.062, 6.389, 7.999], [3.949, 5.36, 16.63], [2.249, 4.91, 5.853], [8.604, 1.15, 8.085], [9.87, 1.815, 5.628], [2.602, 4.094, 11.728], [0.745, 8.928, 9.324], [9.24, 7.234, 10.337], [9.361, 3.34, 5.29], [0.924, 1.578, 5.163], [7.606, 2.42, 7.9], [9.434, 7.773, 7.808], [8.337, 8.736, 5.49], [10.259, 7.62, 9.146], [4.711, 6.505, 7.139], [6.2, 0.99, 10.363], [7.852, 10.403, 7.404], [8.764, 9.701, 11.346], [9.651, 4.77, 6.034], [9.295, 4.494, 7.607], [0.658, 6.303, 8.946], [6.132, 10.405, 5.447], [3.072, 6.178, 5.204], [7.926, 5.55, 12.274], [4.128, 8.732, 5.674], [7.008, 7.414, 7.224], [8.808, 6.131, 5.7], [6.715, 4.896, 7.988], [2.352, 7.602, 7.27], [3.42, 1.906, 13.042], [8.712, 0.802, 5.048], [2.819, 8.904, 10.928], [2.51, 1.845, 7.36], [9.162, 0.967, 9.58], [4.284, 4.269, 13.734], [10.053, 1.669, 14.864], [8.599, 1.75, 23.878], [2.14, 6.108, 20.281], [0.441, 0.008, 19.443], [7.697, 9.646, 16.548], [5.162, 10.325, 18.318], [8.569, 3.5, 21.924], [8.602, 3.598, 19.148], [2.413, 0.726, 15.287], [0.915, 8.736, 23.952], [2.3, 7.506, 19.089], [6.17, 3.915, 18.415], [4.853, 8.612, 20.286], [4.724, 5.238, 22.408], [8.603, 8.742, 23.888], [8.566, 10.489, 21.932], [9.458, 7.825, 17.835], [5.844, 3.491, 22.112], [3.354, 1.742, 23.89], [8.572, 7.0, 21.922], [0.043, 0.178, 17.464], [0.599, 6.994, 22.122], [0.159, 3.489, 18.946], [5.114, 7.286, 17.922], [10.329, 5.542, 20.226], [3.355, 8.733, 23.878], [7.313, 6.991, 23.504], [10.43, 1.81, 20.208], [9.979, 5.246, 22.409], [9.103, 10.038, 13.881], [5.813, 7.351, 15.643], [7.308, 3.496, 23.504], [3.32, 6.971, 21.93], [5.85, 6.704, 19.751], [3.642, 8.984, 18.541], [9.979, 8.741, 22.421], [3.314, 10.495, 21.933], [3.315, 3.482, 21.924], [3.353, 5.229, 23.884], [9.98, 1.743, 22.416], [0.912, 1.744, 23.946], [0.91, 5.244, 23.942], [7.311, 10.493, 23.512], [6.326, 10.335, 19.846], [2.319, 10.264, 19.196], [0.592, 3.493, 22.126], [2.064, 10.489, 23.521], [6.164, 8.739, 23.936], [0.593, 10.491, 22.138], [6.966, 3.423, 20.204], [7.945, 4.241, 17.287], [6.158, 5.242, 23.933], [8.04, 0.556, 19.104], [8.6, 5.25, 23.875], [1.034, 1.916, 16.253], [7.236, 7.81, 17.035], [7.275, 8.312, 19.51], [5.644, 1.77, 20.303], [2.063, 6.985, 23.515], [9.021, 7.11, 19.666], [1.611, 2.204, 18.155], [4.723, 1.743, 22.414], [10.09, 8.765, 20.261], [6.161, 1.748, 23.937], [9.933, 5.13, 17.38], [7.523, 6.129, 18.326], [4.731, 8.737, 22.411], [8.585, 0.726, 17.26], [5.838, 10.492, 22.127], [9.756, 2.695, 17.2], [2.063, 3.489, 23.513], [5.845, 6.988, 22.113], [1.949, 4.516, 19.128], [4.075, 9.966, 13.82], [6.92, 5.322, 20.694], [2.12, 6.722, 12.124], [6.516, 2.481, 15.198], [3.054, 4.856, 15.03], [2.413, 3.434, 15.942], [3.581, 6.649, 14.735], [8.344, 6.625, 15.772], [9.96, 6.687, 16.545], [3.807, 3.326, 18.218], [6.083, 9.084, 10.621], [9.402, 1.591, 12.225], [1.579, 4.978, 14.012], [9.764, 7.699, 12.917], [7.242, 2.165, 16.77], [0.768, 7.275, 15.665], [6.12, 6.196, 13.511], [6.821, 4.203, 15.387], [4.226, 5.485, 20.195], [2.121, 8.614, 14.373], [9.364, 6.297, 11.836], [4.906, 1.78, 15.226]]}, "structure_after_r2SCAN": {"cell_angstrom": [10.5, 10.5, 29.0], "elements": "Si Si Si O Si O Si O O O O Si Si Si Si O O Si O Si Si O O Si O Si O O Si O O Si O Si O Si Si O Si Si Si O O O O O O O O Si O O O O Si O O O O O O O O O O O O O O O O O O Hf Hf O O O O O O O O O Hf O O O O O O O O Hf O O O Hf O Hf O O Hf O Hf Hf Hf O O O Hf O O Hf Hf O O Hf O O Hf Hf O O O Hf Hf O O Hf Hf O Hf O O O O Hf Hf O O Hf O O O O O Ge Ge O O O Ge Ac Ac O O O O O Ac O O Ac Ge O", "tags": "1011110001110111010111011010011010000100011100000101010010010000010101112111121121112221222121112212112211222222221122221121211112112121121212211111111111111111111111", "positions_angstrom": [[3.214, 7.283, 11.032], [4.583, 10.281, 5.973], [3.869, 3.29, 12.353], [0.755, 0.207, 11.125], [8.693, 8.775, 12.689], [7.316, 3.556, 9.91], [7.96, 3.932, 8.359], [3.571, 0.845, 5.216], [2.392, 4.998, 7.478], [7.335, 1.504, 13.922], [5.926, 7.071, 9.435], [4.34, 6.989, 16.194], [2.43, 1.911, 5.732], [3.728, 0.913, 14.246], [5.946, 2.559, 10.05], [2.78, 0.496, 9.498], [4.439, 0.126, 7.576], [1.605, 5.112, 12.301], [9.932, 1.533, 7.232], [8.882, 1.03, 13.735], [9.651, 0.509, 11.025], [4.609, 7.314, 11.776], [4.771, 2.489, 8.754], [1.765, 9.896, 10.139], [5.132, 3.26, 11.344], [3.667, 1.329, 8.378], [3.099, 6.559, 9.597], [2.744, 3.464, 5.304], [8.448, 7.494, 6.53], [7.206, 8.215, 12.66], [3.411, 8.351, 16.445], [3.612, 7.319, 6.26], [0.168, 5.008, 11.604], [7.721, 10.218, 5.792], [0.664, 5.128, 5.612], [2.115, 6.365, 8.309], [6.062, 6.389, 7.999], [3.92, 5.372, 16.551], [2.249, 4.91, 5.853], [8.604, 1.15, 8.085], [9.87, 1.815, 5.628], [2.628, 4.052, 11.616], [0.707, 8.922, 9.336], [9.195, 7.145, 10.292], [9.361, 3.34, 5.29], [0.924, 1.578, 5.163], [7.606, 2.42, 7.9], [9.434, 7.773, 7.808], [8.337, 8.736, 5.49], [10.241, 7.599, 9.151], [4.711, 6.505, 7.139], [6.254, 1.016, 10.336], [7.852, 10.403, 7.404], [8.793, 9.635, 11.264], [9.651, 4.77, 6.034], [9.295, 4.494, 7.607], [0.658, 6.299, 8.935], [6.132, 10.405, 5.447], [3.072, 6.178, 5.204], [8.023, 5.36, 12.283], [4.128, 8.732, 5.674], [7.008, 7.414, 7.224], [8.808, 6.131, 5.7], [6.715, 4.896, 7.988], [2.352, 7.602, 7.27], [3.431, 1.854, 12.924], [8.712, 0.802, 5.048], [2.776, 8.884, 10.924], [2.51, 1.845, 7.36], [9.176, 0.992, 9.578], [4.233, 4.207, 13.689], [9.797, 1.461, 14.973], [8.633, 1.799, 23.74], [2.181, 6.116, 20.159], [0.418, 0.057, 19.3], [7.683, 9.593, 16.363], [5.203, 10.338, 18.171], [8.603, 3.55, 21.786], [8.61, 3.628, 19.01], [2.319, 0.731, 15.113], [0.948, 8.785, 23.814], [2.388, 7.479, 18.952], [6.197, 4.005, 18.288], [4.876, 8.659, 20.147], [4.757, 5.288, 22.27], [8.636, 8.792, 23.75], [8.6, 10.539, 21.794], [9.458, 7.854, 17.674], [5.877, 3.541, 21.974], [3.387, 1.792, 23.752], [8.606, 7.05, 21.785], [0.056, 0.189, 17.323], [0.633, 7.044, 21.985], [0.163, 3.53, 18.823], [5.162, 7.313, 17.785], [10.352, 5.581, 20.126], [3.389, 8.783, 23.74], [7.347, 7.041, 23.366], [10.424, 1.841, 20.102], [10.013, 5.296, 22.272], [9.043, 9.895, 13.795], [5.828, 7.272, 15.5], [7.342, 3.545, 23.366], [3.354, 7.021, 21.792], [5.882, 6.731, 19.626], [3.671, 9.011, 18.389], [10.013, 8.791, 22.283], [3.348, 10.544, 21.796], [3.348, 3.532, 21.786], [3.387, 5.279, 23.746], [10.014, 1.793, 22.278], [0.946, 1.794, 23.809], [0.944, 5.294, 23.804], [7.344, 10.543, 23.374], [6.389, 10.354, 19.677], [2.292, 10.218, 19.052], [0.625, 3.543, 21.988], [2.098, 10.539, 23.384], [6.198, 8.789, 23.798], [0.626, 10.541, 22.0], [6.993, 3.483, 20.061], [7.956, 4.294, 17.143], [6.192, 5.292, 23.796], [8.119, 0.485, 18.888], [8.634, 5.3, 23.737], [0.987, 1.907, 16.168], [7.23, 7.769, 16.886], [7.306, 8.336, 19.429], [5.722, 1.8, 20.163], [2.096, 7.035, 23.377], [9.054, 7.145, 19.528], [1.585, 2.178, 18.048], [4.756, 1.793, 22.276], [10.13, 8.798, 20.123], [6.194, 1.798, 23.799], [9.987, 5.157, 17.407], [7.55, 6.172, 18.256], [4.765, 8.787, 22.274], [8.604, 0.683, 17.011], [5.872, 10.542, 21.99], [9.767, 2.764, 17.069], [2.097, 3.539, 23.375], [5.879, 7.038, 21.976], [1.968, 4.511, 19.046], [4.089, 9.952, 13.75], [6.944, 5.367, 20.601], [2.097, 6.669, 12.058], [6.452, 2.406, 15.143], [3.003, 4.85, 14.948], [2.348, 3.444, 15.866], [3.572, 6.608, 14.624], [8.34, 6.394, 15.77], [9.992, 6.643, 16.465], [3.813, 3.324, 18.094], [6.058, 9.089, 10.644], [9.349, 1.515, 12.253], [1.544, 4.901, 13.894], [9.833, 7.609, 12.803], [7.231, 2.146, 16.699], [0.798, 7.17, 15.563], [6.113, 6.028, 13.385], [6.798, 4.124, 15.249], [4.266, 5.512, 20.086], [2.122, 8.574, 14.212], [9.386, 6.178, 11.769], [4.816, 1.766, 15.199]]}, "run_times": ["melt and quench of 2 cells with the learned potential PET-MAD, 64 runs (166 atoms): 2,563 to 6,130 s each on 4 vCPUs (AMD EPYC, Intel Xeon).", "r²SCAN relaxation, 128 runs (166 atoms): 280 to 3,673 s each on 16 vCPUs (AMD EPYC, Intel Xeon).", "HSE06 single point, 4 runs (166 atoms): 729 to 1,142 s each on 16 vCPUs (AMD EPYC)."]}